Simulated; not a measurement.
{"formula": "TlAlGeS3", "space_group": "P2_1/m", "property": "point defect", "of": {"defect": "Ge on Al's site"}, "method": {"name": "r²SCAN supercell at one k-point, searched from several starting structures in PBEsol, corrected for its size, and set against HSE06's band edges", "program": "VASP 6.6.1, with our DFT code for the band edges and the permittivity, and pydefect 0.10.1 for the correction"}, "notes": ["Charges from +1 to −1 were calculated, in a supercell of 48 atoms whose images lie 10.5 Å apart. There, at one mean-value k-point, away from Γ, VASP relaxed eleven defect structures with PBEsol, and then, with r²SCAN, the best at each charge that the defect held. A relaxation stops, often at its first step in the second functional, once it is predicted to gain under 4 meV more in the first or 8 meV in the second, and that gain is counted. One that runs out of steps may have up to 50 meV left. The size correction (after Kumagai and Oba) uses a static permittivity of 14 to 29 by axis.", "Only the nearest neighbours are listed, so longer bonds may be left out.", "The remaining notes are on the crystal's structure and ground state.", "With spin–orbit coupling a gap in r²SCAN is usually too narrow, so it needn't be nearer the real one than the gap without."], "caution": "Some of these results are doubtful; see the notes after them.", "values": {"host_band_gap_eV": 1.11, "stable_charges": [1, -1], "further_charges_may_be_stable": true, "transition_levels": [{"charges": "+1/-1", "above_valence_band_eV": 0.2, "below_conduction_band_eV": 0.91}], "formation_energy_with_fermi_level_at_valence_band_top_eV": {"+1": 0.45, "0": 0.66, "-1": 0.85}, "formation_energy_with_fermi_level_in_mid_gap_eV": 0.29, "growth_for_these_energies": {"favours_the_defect": "most", "chemical_potentials_from_elements_at_0_K_eV": {"Ge": 0.0, "Al": -2.3}, "in_equilibrium_with": ["the phases into which the crystal would decompose, in its place", "elemental Ge", "solid Tl₃Al₇S₁₂ from the Materials Project", "solid TlAlS₂ from the Materials Project", "solid Tl₂Ge₂S₅ from the Materials Project"]}, "capture_of_a_carrier": {"charge_before": 1, "captures": "electron", "zero_phonon_line_eV": 0.9, "relaxation_energy_eV": 0.4, "mean_phonon_energy_meV": 31, "huang_rhys_factor": 13.0, "classical_barrier_to_nonradiative_capture_eV": 0.16, "emission_peak_if_radiative_eV": 0.5, "emission_width_at_300_K_eV": 0.36}}, "structure": {"cell": {"a": 8.073, "b": 3.593, "c": 10.081, "beta": 110.19}, "sites": [["Tl", "2e", 0.2228, 0.25, 0.2556], ["Al", "2e", 0.6257, 0.25, 0.1481], ["Ge", "2e", 0.1456, 0.25, 0.5592], ["S", "2e", 0.152, 0.25, 0.7917], ["S", "2e", 0.5937, 0.25, 0.9055], ["S", "2e", 0.6422, 0.25, 0.3962]], "relaxed_in": "r²SCAN", "starting_structure": "a calculated one from the Open Quantum Materials Database"}, "ground_state": {"method": "r²SCAN", "program": "our DFT code", "energy_above_hull_meV_per_atom": 59, "magnetic_order": "none"}, "notes_on_the_results": {"notes": ["Aligned by the mean electrostatic potential, HSE06's valence-band top lies 0.13 eV below r²SCAN's, and its conduction-band bottom 0.08 eV above r²SCAN's, whose gap is 0.90 eV with the supercell's settings. These values leave out spin–orbit coupling, which narrows the ground state's gap by 0.20 eV. Unless it is said below, a deep level stays put while those edges move, so its depth changes by that edge's shift.", "The level (+1/−1) takes more than one electron at once, but there the charge 0 lies 0.01 eV higher, so near that a negative U isn't shown.", "At a charge of +1, it has 6 S at 2.36 to 2.48 Å, where Al had 6 S at 2.37 to 2.46 Å. At a charge of −1, it has 6 S at 2.45 to 2.82 Å, where Al had 6 S at 2.37 to 2.46 Å.", "These energies put the crystal 59 meV per atom above its competing phases of other formulas, so it is taken as level with them, which narrows the chemical potentials' range or fixes them.", "At a charge of +1 the defect can capture an electron from the conduction-band bottom, which frees 0.90 eV. The atoms then move, by 4.4 amu^½ Å in mass-weighted distance, and give 0.40 eV to phonons, so the emission peaks at 0.50 eV. Of that relaxation, 0.14 eV is the correction for the cell's size, mostly for the ions' polarisation beyond it. The motion and its forces are only those within the cell. By the forces that set off that motion, the phonons' mean energy is 31 meV, and so the Huang–Rhys factor is 13. That makes the band 0.26 eV wide at half its height in the cold, and 0.36 eV at 300 K. The two states' parabolas cross 0.16 eV up, which is the classical barrier to capture without light. Any error in HSE06's gap passes into these energies. This capture is at the level (+1/0), 0.21 eV above the valence-band top and 0.90 eV below the conduction-band bottom. That isn't among the levels above, since the state at a charge of 0 misses being stable by 0.01 eV where it comes nearest. In that state, with one unpaired electron and 32% of the atoms' spin on one Ge, it has 6 S at 2.40 to 2.63 Å, where Al had 6 S at 2.37 to 2.46 Å. Stiff modes rule the phonons' mean energy, so the Huang–Rhys factor is a lower bound. In our tests in GaN, this method's emission peaks were 0.15 to 0.9 eV too low.", "With the Fermi level less than 0.26 eV below the conduction-band bottom its energy is below zero, so it would form until it had pushed the Fermi level back. No growth is in equilibrium with so unstable a crystal. Its own atoms' chemical potentials are on average 0.06 eV higher than those that are used, and one element's may be many times that, which would shift the formation energies, but not the levels.", "The remaining notes are on the crystal's structure and ground state.", "Without spin–orbit coupling, a narrow gap in r²SCAN of a compound of Sb, Te, Hg or Tl can be too wide as well as too narrow."], "on_the_method": {"known_error": "This sort of defect wasn't checked systematically, but donors' levels deeper than 0.1 eV were 0.4 eV from measured ones on average, and anion vacancies' 0.6 eV; formation energies were 0.5 eV off for Schottky and Frenkel pairs, nearly all in halides, and a like calculation of neutral oxygen vacancies was 0.8 eV off."}}, "run_times": {"this_property": ["Our DFT code, r²SCAN single point, 2 runs (12 atoms): 10 s (40 k-points) and 19 s (144 k-points) on 4 vCPUs (Intel Xeon).", "Our DFT code, HSE06 single point with band energies (12 atoms, 70 k-points, bands at 5 k-points): 5.9 min on 16 vCPUs (Intel Xeon).", "Our DFT code, r²SCAN single point with band energies (12 atoms, 70 k-points, bands at 4 k-points): 11 s on 4 vCPUs (Intel Xeon).", "Our DFT code, r²SCAN DFPT Γ-point phonons, permittivity and Born charges with their ground state (12 atoms, 72 k-points, further k-points of its own for the field's response): 58 s on 16 vCPUs (AMD EPYC).", "Our DFT code, r²SCAN DFPT Γ-point phonons with their ground state (12 atoms, 336 k-points): 74 s on 16 vCPUs (Intel Xeon).", "pydefect, finite-size charge corrections, 11 runs: 2 to 3 s each on 4 vCPUs (AMD EPYC), summing to 23 s.", "Its runs, timed or not, include those on the perfect crystal, and any on an element, but not those behind its hull of competing phases."]}}